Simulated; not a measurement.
{"formula": "BaPd3Sn2", "space_group": "P6/mmm", "property": "optical response and colour of a metal", "method": {"name": "r²SCAN", "program": "dft", "known_error": "In our tests on 21 metals, its reflectance near 633 nm missed the measured one by 4 percentage points in the median, but by 19 to 28 in copper, TiN and AuAl₂, and in an earlier test by 38 in VN."}, "notes": ["The spectrum is that of independent particles, without local fields or spin–orbit coupling. The free electrons' damping isn't calculated, but taken as 0.1 eV. The transitions between bands are smeared by 0.1 eV, and their lifetimes, which would smooth peaks and dips, are left out.", "The lowest plasmon is taken as the first energy at which ε₁ rises through zero with an ε₂ under 2, or under 5 if that zero is sharp. The strongest peak of energy loss can lie far higher. Over 8 eV ε₁ often grazes zero, so the plasmon can be many eV wide, and another zero could have counted. Its energy hasn't been tested against measurement."], "structure": {"cell": {"a": 6.183, "c": 4.101}, "sites": [["Ba", "1a", 0, 0, 0], ["Pd", "3g", 0.5, 0, 0.5], ["Sn", "2c", "1/3", "2/3", 0]], "relaxed_in": "r²SCAN", "starting_structure": "a calculated one from the Alexandria database"}, "values": {"unscreened_plasma_energy_of_free_electrons_eV": 4.57, "least_unscreened_plasma_energy_over_polarisations_eV": 3.41, "polarisation_of_plasmon_and_onset": "along c", "lowest_plasmon_eV": 10.75, "interband_onset_eV": null, "reflectance_percent": {"450 nm": 45, "550 nm": 54, "633 nm": 52, "650 nm": 51}, "permittivity_at_633_nm": {"ε1": -5.2, "ε2": 14}, "interband_ε2": {"0.5 eV": 53, "0.75 eV": 17, "1 eV": 12, "1.25 eV": 11, "1.5 eV": 12, "2 eV": 12, "3 eV": 7.3, "5 eV": 6.7}, "plasmonic_quality_−ε1/ε2_at_633_nm": 0.37, "colour_CIELAB": {"L*": 78, "a*": -3, "b*": 7, "C*": 8}, "sunlight_absorbed_by_an_opaque_piece_percent": 46, "daylight_through_a_10_nm_film_percent": 33, "width_of_hyperbolic_range_eV": 0.0, "absorption_of_a_small_sphere_in_water_um2_per_um3": {"400 to 700 nm": 23, "700 to 1350 nm": 9.2}, "mean_interband_ε2_from_800_to_2500_nm": 17}, "ground_state": {"method": "r²SCAN", "program": "dft", "energy_above_hull_meV_per_atom": 53, "magnetic_order": "none"}, "notes_on_the_results": {"notes": ["A reflectance is a flat surface's at normal incidence, and the colour is that of its mirror reflection in daylight. They and ε are means over polarisations. The film is free-standing, and the sunlight is AM1.5G. The sphere is far smaller than the wavelength, and a value for a range is a mean over photon energy.", "The crystal is so anisotropic that the film is calculated from the whole tensor of ε, and not from its mean. The film's value is the daylight that passes through flat grains which are much wider than the wavelength, averaged over all their orientations, for unpolarised light that falls face on. A single crystal 10 nm thick would pass 31 to 36%, depending on its orientation. A film whose grains are far smaller than its thickness would pass 34%, by Bruggeman's effective medium. We haven't tested either model of the grains against a measured film, and grains of a size between them can give a value outside both.", "The free electrons' plasma energy is 4.57 eV (3.4 across c and 6.3 along c). The plasmon is given for light polarised along c, where the crystal conducts best. That polarisation's ε₁ first rises through zero at 1.63 eV, but with an ε₂ of 18 that is too damped to count as a plasmon. The lowest zero that is sharp, or has little loss, is the plasmon at 10.75 eV.", "Up to 8 eV, the mean ε₂ of the transitions between bands has a local peak of 20 at 1.8 eV. For light polarised along c, the ε₂ of the transitions between bands is already over 1 at 0.3 eV, the lowest energy that is looked at, so no onset is given. A clear window, in which it stays under 1 just above the plasmon, is looked for only where the plasmon lies under 5 eV.", "At 633 nm, by axis, ε is 3.9 + 11i across c and −23 + 20i along c. Depending on the polarisation, it reflects 39% across c and 78% along c, a contrast of 40 points by the unrounded values.", "The absorption of a small sphere of it in water has no strong, clear peak between 0.5 and 5 eV, but rises to 58 μm² per μm³ by 5 eV. The sphere's plasmon needs ε₁ near −3.5 and a small ε₂.", "From 1.76 eV to 3.41 eV, ε₁ is negative for one polarisation and positive for another, and that is the widest of several such stretches. But to count as hyperbolic it has to be larger in size than ε₂ in both, and no such range is 0.05 eV wide. Within that stretch it comes nearest at 2.04 eV, where ε is 4.6 + 11i across c and −20 + 12i along c."]}, "run_times": {"this_property": ["r²SCAN single point with independent-particle optics (6 atoms, 539 k-points, 107 bands, k·p interpolation between the k-points): 43 s on 4 vCPUs (AMD EPYC)."]}}